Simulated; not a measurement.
{"formula": "PbV2Cl6", "space_group": "P-31m", "property": "band gap", "method": {"name": "HSE06, without phonons or spin–orbit coupling, but for the values that name the coupling", "program": "dft", "known_error": "In our tests on 44 magnetic insulators of 3d metals, HSE06 missed the measured gap, mostly an edge of absorption, by 0.7 eV on average, and was usually too wide."}, "notes": ["Whether the gap is direct is judged in the zone of the magnetic cell, which is twice as large as the crystal's primitive cell and folds its bands.", "Excitations within a partly filled d shell can absorb light far below this gap.", "That is with the moments along c, and is only an estimate, since a magnet's band edges may be other states in the two methods.", "The remaining notes are on the crystal's structure and ground state.", "r²SCAN+U+rVV10 can choose the wrong magnetic order, or give one to a crystal that really has none."], "values": {"band_gap_eV": 3.38, "gap_type": "indirect", "least_direct_gap_eV": 3.44, "band_gap_with_spin_orbit_eV": 2.71, "sizes_of_the_largest_moments_within_atomic_spheres_μB": {"V": 2.49}}, "structure": {"cell": {"a": 6.419, "c": 6.209}, "sites": [["Pb", "1a", 0, 0, 0], ["V", "2d", "1/3", "2/3", 0.5], ["Cl", "6k", 0.365, 0, 0.2714]], "relaxed_in": "r²SCAN+U+rVV10 (U = 1 eV on V)", "starting_structure": "a calculated one from the Alexandria database"}, "ground_state": {"method": "r²SCAN+U+rVV10", "program": "dft", "energy_above_hull_meV_per_atom": 33, "band_gap_eV": 2.61, "band_gap_with_spin_orbit_eV": 1.94, "magnetic_order": "antiferromagnetic"}, "notes_on_the_results": {"notes": ["The gap with spin–orbit coupling is HSE06's, less the 0.67 eV that the coupling takes from the gap in r²SCAN+U+rVV10 on this structure."]}, "run_times": {"this_property": ["HSE06 single point with band energies (18 atoms, 32 k-points, bands at 2 k-points, spin-polarised): 90 s on 16 vCPUs (Intel Xeon)."]}}